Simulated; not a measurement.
{"formula": "HfAl4C4", "space_group": "P-3m1", "property": "optical response and colour of a metal", "method": {"name": "r²SCAN", "program": "dft", "known_error": "In our tests on 21 metals, its reflectance near 633 nm missed the measured one by 4 percentage points in the median, but by 19 to 28 in copper, TiN and AuAl₂, and in an earlier test by 38 in VN."}, "notes": ["The spectrum is that of independent particles, without local fields or spin–orbit coupling. The free electrons' damping isn't calculated, but taken as 0.1 eV. The transitions between bands are smeared by 0.1 eV, and their lifetimes, which would smooth peaks and dips, are left out.", "A reflectance is a flat surface's at normal incidence, and the colour is that of its mirror reflection in daylight. They and ε are means over polarisations. The film is free-standing and has that mean ε, and the sunlight is AM1.5G. The sphere is far smaller than the wavelength, and a value for a range is a mean over photon energy. The dip is the lowest clear local minimum from 390 to 750 nm, and its place is only rough.", "The lowest plasmon is taken as the first energy at which ε₁ rises through zero with an ε₂ under 2, or under 5 if that zero is sharp. The strongest peak of energy loss can lie far higher. Over 8 eV ε₁ often grazes zero, so the plasmon can be many eV wide, and another zero could have counted. Its energy hasn't been tested against measurement."], "structure": {"cell": {"a": 3.326, "c": 21.925}, "sites": [["Hf", "2d", "1/3", "2/3", 0.0608], ["Al", "2c", 0, 0, 0.165], ["Al", "2c", 0, 0, 0.3514], ["Al", "2d", "1/3", "2/3", 0.5454], ["Al", "2d", "1/3", "2/3", 0.7321], ["C", "1a", 0, 0, 0], ["C", "1b", 0, 0, 0.5], ["C", "2c", 0, 0, 0.2531], ["C", "2d", "1/3", "2/3", 0.6328], ["C", "2d", "1/3", "2/3", 0.8768]], "relaxed_in": "r²SCAN", "starting_structure": "a calculated one from the Materials Cloud three-dimensional crystals database, as copied in the data set Massive Atomic Diversity"}, "values": {"unscreened_plasma_energy_of_free_electrons_eV": 1.82, "least_unscreened_plasma_energy_over_polarisations_eV": 0.39, "polarisation_of_plasmon_and_onset": "across c", "lowest_plasmon_eV": 20.21, "interband_onset_eV": null, "reflectance_percent": {"450 nm": 20, "550 nm": 31, "633 nm": 34, "650 nm": 33}, "permittivity_at_633_nm": {"ε1": 9.8, "ε2": 7.7}, "dip_in_reflectance": {"wavelength_nm": 460, "reflectance_percent": 20}, "interband_ε2": {"0.5 eV": 3.4, "0.75 eV": 2.8, "1 eV": 2.1, "1.25 eV": 3.9, "1.5 eV": 6.2, "2 eV": 8.3, "3 eV": 2.5, "5 eV": 9.3}, "colour_CIELAB": {"L*": 62, "a*": 4, "b*": 17, "C*": 17}, "sunlight_absorbed_by_an_opaque_piece_percent": 71, "daylight_through_a_10_nm_film_percent": 50, "width_of_hyperbolic_range_eV": 0.33, "absorption_of_a_small_sphere_in_water_um2_per_um3": {"400 to 700 nm": 11, "700 to 1350 nm": 3.4}, "mean_interband_ε2_from_800_to_2500_nm": 3.5}, "ground_state": {"method": "r²SCAN", "program": "dft", "energy_above_hull_meV_per_atom": 12, "magnetic_order": "none"}, "notes_on_the_results": {"notes": ["The free electrons' plasma energy is 1.82 eV (2.2 across c and 0.4 along c). The plasmon is given for light polarised across c, where the crystal conducts best. That polarisation's ε₁ first rises through zero at 0.71 eV, but with an ε₂ of 2.6 that is too damped to count as a plasmon. With such a loss a zero counts only if its width is under a fifth of its energy, and this one's is 0.15 eV, which depends on the assumed damping. The lowest zero that is sharp, or has little loss, is the plasmon at 20.21 eV.", "Up to 8 eV, the mean ε₂ of the transitions between bands has local peaks of 9.5 at 2.1 eV and 12 at 6.0 eV. For light polarised across c, the ε₂ of the transitions between bands is already over 1 at 0.3 eV, the lowest energy that is looked at, so no onset is given. A clear window, in which it stays under 1 just above the plasmon, is looked for only where the plasmon lies under 5 eV.", "At 633 nm, depending on the polarisation, it reflects 35% across c and 32% along c, a contrast of 3 points.", "Between 0.5 and 5 eV, a small sphere of it in water absorbs with its most prominent peak at 0.63 eV, where its cross-section for each volume is 15 μm² per μm³ and ε is −3.2 + 3.2i for the polarisation that absorbs most. By 5 eV that cross-section has risen further, to 20. The sphere's plasmon needs ε₁ near −3.5 and a small ε₂.", "From 0.3 eV, the lowest energy that is looked at, to 0.63 eV the crystal is hyperbolic: ε₁ is negative for one polarisation and positive for another, and in both larger in size than ε₂. The loss matters least at 0.52 eV, where ε is −10 + 5.1i across c and 12 + 6.1i along c. Its upper end is set by the negative ε₁, where ε is −2.7 + 3.0i across c."]}, "run_times": {"this_property": ["r²SCAN single point with independent-particle optics (18 atoms, 338 k-points, 78 empty bands): 44 min on 4 vCPUs (AMD EPYC)."]}}